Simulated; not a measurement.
{"formula": "FeH3", "space_group": "Pm-3m", "property": "magnetic ground state among collinear orders", "method": {"name": "r²SCAN", "program": "dft", "known_error": "On metals of V to Ni other than oxides and halides in our tests, it told rightly whether a magnet has a net moment or is an antiferromagnet in 82 of 96, made strong magnets' net moments 14% too large on average, and gave moments to 13 of 22 that have no magnetic order. Its competing phases and elements may have used any of our builds. Put on one zero, their energies agreed within 0.13 meV per atom in nine of ten, but about one magnetic run in fifty ended in another state."}, "notes": ["The moments are spins alone, and a site's is that within a sphere whose radius is about 0.4 of its atom's shortest bond.", "Plain r²SCAN's moments in the antiferromagnetic metals that we tested were about right where the measured ones are large, but 1 to 2 μB too high where those are about 2 μB or less. Plain r²SCAN also gives moments, small or large, to many metals that have no magnetic order."], "caution": "Some of these results are doubtful; see the notes after them.", "structure": {"cell": {"a": 2.664}, "sites": [["Fe", "1a", 0, 0, 0], ["H", "3c", 0, 0.5, 0.5]], "relaxed_in": "r²SCAN", "starting_structure": "a calculated one from the Open Quantum Materials Database"}, "values": {"magnetic_order": "antiferromagnetic", "kind_of_order_is_decided_in_this_method": true, "net_moment_μB_per_formula_unit": 0.0, "site_moments_μB": {"Fe": [2.04, -2.04]}, "list_of_orders": [{"order": "the ground state's order (spins opposed in 2/3 of the Fe–Fe pairs at 2.66 Å)", "energy_meV_per_magnetic_atom": -248}, {"order": "spins opposed in 1/3 of the Fe–Fe pairs at 2.66 Å", "energy_meV_per_magnetic_atom": -211}, {"order": "parallel spins", "energy_meV_per_magnetic_atom": 0}, {"order": "spins opposed in all of the Fe–Fe pairs at 2.66 Å (1.4 μB on Fe)", "energy_meV_per_magnetic_atom": 20}]}, "ground_state": {"method": "r²SCAN", "program": "dft", "energy_above_hull_meV_per_atom": 391}, "notes_on_the_results": {"notes": ["By their coarse meshes of k-points, the list's energies can be several meV off.", "Spins are opposed in 2/3 of the Fe–Fe pairs at 2.66 Å and in 2/3 at 3.77 Å. The spins form alternating (110) layers, 1.9 Å apart.", "This is the lowest state found from 16 collinear starts. The list's distances and energies, per Fe, are from rougher runs with fewer k-points, on one structure close to the final one. With the two compared states relaxed and with the full k-points, this state lies 145 meV per Fe below parallel spins.", "In its magnetic order, a distortion strains the crystal by up to 1.6%, which is averaged out in the structure that is given."]}}